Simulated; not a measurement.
{"formula": "Y3Ni2Rh7", "space_group": "R-3m", "property": "Bader charges", "method": {"name": "r²SCAN, with Bader's analysis of the density", "program": "our DFT code", "known_error": "In our tests on over 100 crystals, our DFT code's and VASP's mean charges of an element differed by 0.01 e in the median, and by about 0.3 e at most, in perchlorates, where our DFT code's match a calculation with all the electrons."}, "notes": ["Sites are numbered by element in the order of the structure's list, and are given only where an element's atoms differ by 0.05 e or more.", "A Bader charge is not an oxidation state: in a salt it's usually smaller, and in an alloy it also counts how the atoms share the space.", "Our own script averages the atoms' charges, and gives any maximum of the density on a bond between two like atoms of a non-metal or metalloid to those atoms.", "Electrons between the atoms, as in an electride, count as an atom's unless the density has a maximum there."], "structure": {"cell": {"a": 5.215, "c": 25.161}, "sites": [["Y", "3a", 0, 0, 0], ["Y", "6c", 0, 0, 0.1392], ["Ni", "6c", 0, 0, 0.3333], ["Rh", "3b", 0, 0, 0.5], ["Rh", "18h", 0.1659, 0.8341, 0.2539]], "relaxed_in": "r²SCAN", "starting_structure": "a calculated one from the Alexandria database"}, "values": {"mean_charges_e": {"Y": 1.73, "Ni": -0.11, "Rh": -0.71}, "charges_of_unlike_sites_e": {"Y1": 1.81, "Y2": 1.69, "Rh1": -0.82, "Rh2": -0.69}, "mean_basin_volumes_Å3": {"Y": 14.6, "Ni": 12.6, "Rh": 18.4}}, "ground_state": {"method": "r²SCAN", "program": "our DFT code", "energy_above_hull_meV_per_atom": 1, "magnetic_order": "none"}, "run_times": {"this_property": ["Our DFT code, r²SCAN single point with Bader charges (12 atoms, 500 k-points): 36 s on 4 vCPUs (AMD EPYC)."]}}